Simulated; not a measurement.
{"formula": "BaHf(PO4)2", "space_group": "C2/m", "property": "point defect", "of": {"defect": "F on O's site", "site": ["O", "4i", 0.313, 0, 0.8991]}, "method": {"name": "r²SCAN supercell at one k-point, searched from several starting structures in PBEsol, corrected for its size, and set against HSE06's band edges", "program": "VASP 6.6.1, with our DFT code for the band edges and the permittivity, and pydefect 0.10.1 for the correction"}, "notes": ["The band edges are HSE06's, by our DFT code, 6.8 eV apart. Aligned by the mean electrostatic potential, HSE06's valence-band top lies 0.81 eV below r²SCAN's, and its conduction-band bottom 0.43 eV above r²SCAN's, whose gap is 5.58 eV with the supercell's settings. These values leave out spin–orbit coupling, which narrows the ground state's gap by 0.02 eV. Unless it is said below, a deep level stays put while those edges move, so its depth changes by that edge's shift.", "Only the nearest neighbours are listed, so longer bonds may be left out.", "The remaining notes are on the crystal's structure and ground state.", "The gap in r²SCAN is typically 20 to 30% too narrow, by our tests."], "caution": "Some of these results are doubtful; see the notes after them.", "structure": {"cell": {"a": 8.546, "b": 5.313, "c": 7.892, "beta": 93.46}, "sites": [["Ba", "2a", 0, 0, 0], ["Hf", "2c", 0, 0, 0.5], ["P", "4i", 0.3636, 0, 0.719], ["O", "4i", 0.2282, 0, 0.5828], ["O", "4i", 0.313, 0, 0.8991], ["O", "8j", 0.0349, 0.2637, 0.3111]], "relaxed_in": "r²SCAN", "starting_structure": "a calculated one from the Materials Project"}, "values": {"stable_charges": null, "transition_levels": null, "formation_energy_with_fermi_level_at_valence_band_top_eV": null, "formation_energy_with_fermi_level_in_mid_gap_eV": null}, "ground_state": {"method": "r²SCAN", "program": "our DFT code", "energy_above_hull_meV_per_atom": 0, "magnetic_order": "none"}, "notes_on_the_results": {"notes": ["Charges from +1 to −3 were calculated, in a supercell of 48 atoms whose images lie 9.5 Å apart. There, at one mean-value k-point, away from Γ, VASP relaxed 20 defect structures with PBEsol, and then, with r²SCAN, the best at each charge that the defect held. A relaxation stops, often at its first step in the second functional, once it is predicted to gain under 4 meV more in the first or 8 meV in the second, and that gain is counted. One that runs out of steps may have up to 50 meV left. The size correction (after Kumagai and Oba) uses a static permittivity of 8.1 to 17.8 by axis. Of three sites it is on the one that is lowest at a charge of +1, by 0.47 and 0.68 eV in PBEsol. Its other charges were started only there, and on another site its levels may differ.", "The defect's levels aren't settled, since at a charge of −3 the whole cell rearranged. Started from the same rearrangement, the perfect supercell gains nothing that matters in PBEsol, so the rearrangement is the defect's own, and reaches too far for this cell.", "The study goes on without counting those runs of the defect, so none of the numbers below is settled. As the Fermi level rises through the gap, the defect's charge goes from +1 to −1, then −3. (+1/−1) lies 4.51 eV above the valence-band top and 2.31 eV below the conduction-band bottom. It takes more than one electron at once (negative U), and there the charge 0 lies 0.96 eV higher. (−1/−3) lies 6.42 eV above the valence-band top and 0.40 eV below the conduction-band bottom. It takes more than one electron at once (negative U), and there the charge −2 lies 0.32 eV higher. A missing state could only deepen the donor level.", "At a charge of +1, it has 1 P at 1.59 Å, where O had 1 P at 1.51 Å. At a charge of −1, it has 3 Ba at 2.64 to 2.88 Å, 2 P at 2.84 to 2.95 Å and 5 O at 2.84 to 3.12 Å, where O had 1 P at 1.51 Å, 1 Ba at 2.84 Å and 1 O at 3.31 Å, and lies 1.3 Å off the site. At a charge of −3, it has 3 Ba at 2.60 to 2.80 Å, 5 O at 2.92 to 3.09 Å and 1 P at 3.03 Å, where O had 1 P at 1.51 Å and 1 Ba at 2.84 Å, and lies 1.6 Å off the site, and one O atom has moved 1.0 Å off its site.", "Formation energy, not settled: 0.39 eV with the Fermi level in mid-gap (−3.02 eV at the valence-band top and −1.62 eV at the conduction-band bottom), under the conditions of growth that favour the defect most, with chemical potentials, counted from the elements at 0 K, of −3.82 eV for F and −3.29 eV for O, in equilibrium with elemental P, solid Ba₂HfF₈ (structure by analogy), solid Ba₂P₂O₇ from the Materials Project and solid HfP₂O₇ from the Materials Project. Where the energy is below zero, the defect would form until it had moved the Fermi level.", "At a charge of −3 the defect can capture a hole from the valence-band top, which frees 6.10 eV. Its luminescence isn't settled, since its levels aren't, so these numbers are only for information. The atoms then move, by 11.8 amu^½ Å in mass-weighted distance, and give 1.93 eV to phonons, so the emission peaks at 4.17 eV. Of that relaxation, 0.53 eV is the correction for the cell's size, mostly for the ions' polarisation beyond it. The motion and its forces are only those within the cell. By the forces that set off that motion, the phonons' mean energy is 50 meV, and so the Huang–Rhys factor is 39. That makes the band 0.73 eV wide at half its height in the cold, and 0.85 eV at 300 K. The two states' parabolas cross 2.3 eV up, which is the classical barrier to capture without light. Any error in HSE06's gap passes into these energies. This capture is at the level (−2/−3), 6.10 eV above the valence-band top and 0.72 eV below the conduction-band bottom. That isn't among the levels above, since the state at a charge of −2 misses being stable by 0.32 eV where it comes nearest. In that state, with one unpaired electron and 69% of the atoms' spin on one Hf, it has 3 Ba at 2.63 to 2.81 Å, 6 O at 2.85 to 3.17 Å and 2 P at 2.90 to 3.06 Å, where O had 1 P at 1.51 Å and 2 O at 2.51 to 3.31 Å, and lies 1.3 Å off the site, and one O atom has moved 0.7 Å away from the defect's site.", "At a charge of −3 at least one starting structure didn't settle, or rearranged the whole cell, and is left out.", "These further numbers aren't settled. Another state at a charge of −3 isn't counted, since the whole cell rearranged. If it is counted, then by r²SCAN's own states, at +1, 0, −1, −2 and −3, (−1/−3) lies 0.64 eV below the conduction-band bottom."], "on_the_method": {"known_error": "Twenty donors' levels were 0.15 eV from measured ones on average, but the seven deeper than 0.1 eV were 0.4 off and the worst 1.4; formation energies were 0.5 eV off for Schottky and Frenkel pairs, nearly all in halides, and a like calculation of neutral oxygen vacancies was 0.8 eV off."}}, "run_times": {"this_property": ["Our DFT code, r²SCAN single point (12 atoms, 48 k-points): 9 s on 4 vCPUs (AMD EPYC).", "Our DFT code, HSE06 single point with band energies (12 atoms, 30 k-points, bands at 3 k-points): 56 s on 16 vCPUs (AMD EPYC).", "Our DFT code, r²SCAN single point with band energies (12 atoms, 108 k-points, bands at 4 k-points): 10 s on 4 vCPUs (AMD EPYC).", "Our DFT code, r²SCAN DFPT Γ-point phonons, permittivity and Born charges with their ground state (12 atoms, 48 k-points, further k-points of its own for the field's response): 26 s on 16 vCPUs (AMD EPYC).", "pydefect, finite-size charge corrections, 25 runs: 2 to 3 s each on 4 vCPUs (AMD EPYC), summing to 59 s.", "Its runs, timed or not, include those on the perfect crystal, and any on an element, but not those behind its hull of competing phases."]}}